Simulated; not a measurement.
{"formula": "MgTi2VO6", "space_group": "R3", "property": "band gap and magnetic moments under pressure", "method": {"name": "r²SCAN+U (U = 1.4 eV on Ti and 1 eV on V), from cells of slightly less and more volume with the shape and atoms relaxed, at 0 K", "program": "dft", "known_error": "In our tests of r²SCAN on nine mostly stiff crystals without moments, the gap's dE/d ln V was on average 1.0 eV from the measured one and its dE/dP 7 meV per GPa, though a soft crystal's error per GPa can be many times that, and those tests say nothing of a magnet's slopes."}, "notes": ["The remaining notes are on the crystal's structure and ground state.", "In our tests on oxides, the gap in r²SCAN with a U missed measured ones by 0.5 eV on average, and was about as often too wide as too narrow.", "r²SCAN+U can choose the wrong magnetic order, or give one to a crystal that really has none."], "caution": "Some of these results are doubtful; see the notes after them.", "structure": {"cell": {"a": 5.081, "c": 13.844}, "sites": [["Mg", "3a", 0, 0, 0], ["Ti", "3a", 0, 0, 0.2099], ["Ti", "3a", 0, 0, 0.712], ["V", "3a", 0, 0, 0.5062], ["O", "9b", 0.0368, 0.3459, 0.2734], ["O", "9b", 0.0428, 0.6947, 0.7727]], "relaxed_in": "r²SCAN+U (U = 1.4 eV on Ti and 1 eV on V)", "starting_structure": "a calculated one from the Alexandria database"}, "values": {"gap_slope_with_pressure_meV_per_GPa": -5.2, "gap_slope_with_log_volume_eV": 0.97, "least_direct_gap_slope_with_log_volume_eV": null, "log_moment_slope_with_log_volume": 0.27, "hydrostatic_bulk_modulus_GPa": 186}, "ground_state": {"method": "r²SCAN+U", "program": "dft", "energy_above_hull_meV_per_atom": 21, "band_gap_eV": 0.97, "magnetic_order": "antiferromagnetic"}, "notes_on_the_results": {"notes": ["With 2% less and more volume (steps of 0.02 in ln V), and the shape and atoms relaxed, in the same magnetic order, the pressure changes by +3.91 and −3.51 GPa, which is a bulk modulus of 186 GPa. Each 1% of volume changes a by 0.30% and c by 0.40%.", "The r²SCAN+U gap changes by −17 meV when squeezed and by +22 meV when stretched, so dE/d ln V is 0.97 eV and dE/dP is −5.2 meV per GPa.", "The least direct gap changes by −15 meV when squeezed and by +24 meV when stretched. Those make no single slope. The squeezed side alone gives a dE/d ln V of 0.74 eV and the stretched side 1.18, and neither counts as a result.", "The integral of the spin density's size, which is 0.30 μB per atom, changes by −0.55% when squeezed and by +0.52% when stretched, so d ln m/d ln V is 0.27.", "A slope of under 1 eV in the volume is within the method's error, so even its sign is unsure."]}, "run_times": {"this_property": ["r²SCAN+U relaxation in a fixed cell, 5 runs (20 atoms, 242 k-points, spin-polarised): from 20 s (3 steps) to 37 s (5 steps) on 16 vCPUs (AMD EPYC), summing to 2.5 min.", "r²SCAN+U single point with band energies, 3 runs (20 atoms, 242 k-points, bands at 37 k-points, spin-polarised): 16 to 18 s each on 16 vCPUs (AMD EPYC), summing to 52 s.", "Together these used 53 vCPU-minutes."]}}